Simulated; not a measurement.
{"formula": "C12H10CuN4O11", "space_group": "P-1", "property": "Bader charges", "method": {"name": "r²SCAN+rVV10, with Bader's analysis of the density", "program": "our DFT code", "known_error": "In our tests on over 100 crystals, our DFT code's and VASP's mean charges of an element differed by 0.01 e in the median, and by about 0.3 e at most, in perchlorates, where our DFT code's match a calculation with all the electrons."}, "notes": ["Sites are numbered by element in the order of the structure's list, and are given only where an element's atoms differ by 0.05 e or more.", "A Bader charge is not an oxidation state: in a salt it's usually smaller, and in an alloy it also counts how the atoms share the space.", "Our own script averages the atoms' charges, and gives any maximum of the density on a bond between two like atoms of a non-metal or metalloid to those atoms.", "The remaining notes are on the crystal's structure and ground state.", "Without a U, the gap in r²SCAN+rVV10 of a compound with moments on an open d shell can be several times too narrow.", "r²SCAN+rVV10 can choose the wrong magnetic order, or give one to a crystal that really has none."], "caution": "The crystal's structure or ground state is in some doubt; see the notes after the results.", "structure": {"cell": {"a": 6.169, "b": 9.657, "c": 13.549, "alpha": 76.59, "beta": 82.87, "gamma": 80.03}, "sites": [["Cu", "2i", 0.2226, 0.3732, 0.2902], ["C", "2i", 0.0281, 0.9078, 0.8392], ["C", "2i", 0.09, 0.1608, 0.2107], ["C", "2i", 0.1371, 0.6206, 0.8375], ["C", "2i", 0.2072, 0.8275, 0.8892], ["C", "2i", 0.2805, 0.0878, 0.2669], ["C", "2i", 0.2632, 0.6819, 0.8889], ["C", "2i", 0.3383, 0.9021, 0.94], ["C", "2i", 0.3703, 0.9448, 0.2718], ["C", "2i", 0.3557, 0.2673, 0.6671], ["C", "2i", 0.3634, 0.0272, 0.6218], ["C", "2i", 0.4491, 0.113, 0.6721], ["C", "2i", 0.4607, 0.8845, 0.6311], ["O", "2i", 0.038, 0.5847, 0.5859], ["O", "2i", 0.0667, 0.8108, 0.5285], ["O", "2i", 0.1045, 0.579, 0.2459], ["O", "2i", 0.1626, 0.7655, 0.1277], ["O", "2i", 0.2291, 0.3215, 0.5925], ["O", "2i", 0.2671, 0.024, 0.9531], ["O", "2i", 0.2701, 0.6491, 0.456], ["O", "2i", 0.3571, 0.5564, 0.1216], ["O", "2i", 0.4446, 0.4278, 0.3631], ["O", "2i", 0.4001, 0.3327, 0.7275], ["O", "2i", 0.4694, 0.1704, 0.0365], ["N", "2i", 0.0348, 0.3021, 0.2109], ["N", "2i", 0.1263, 0.6846, 0.5219], ["N", "2i", 0.2119, 0.636, 0.1622], ["N", "2i", 0.3674, 0.1713, 0.3142], ["H", "2i", 0.0148, 0.9788, 0.1601], ["H", "2i", 0.1614, 0.4248, 0.5926], ["H", "2i", 0.1744, 0.5079, 0.8336], ["H", "2i", 0.2236, 0.0687, 0.5767], ["H", "2i", 0.3031, 0.8776, 0.233], ["H", "2i", 0.3622, 0.4751, 0.416], ["H", "2i", 0.4004, 0.6175, 0.9281], ["H", "2i", 0.3913, 0.1128, 0.0015], ["H", "2i", 0.4003, 0.8124, 0.5943], ["H", "2i", 0.5201, 0.5063, 0.32]], "relaxed_in": "r²SCAN+rVV10", "starting_structure": "a measured one from the Crystallography Open Database"}, "values": {"mean_charges_e": {"Cu": 1.2, "C": 0.47, "O": -0.86, "N": -0.21, "H": 0.35}, "charges_of_unlike_sites_e": {"C1": 0.01, "C2": 0.53, "C3": 0.53, "C4": 0.0, "C5": 0.53, "C6": 0.01, "C7": 1.72, "C8": 0.01, "C9": 1.73, "C10": -0.01, "C11": 0.01, "C12": 0.54, "O1": -0.65, "O2": -0.52, "O3": -0.6, "O4": -0.52, "O5": -1.22, "O6": -1.23, "O7": -0.56, "O8": -0.54, "O9": -1.21, "O10": -1.23, "O11": -1.23, "N1": -1.3, "N2": 0.9, "N3": 0.89, "N4": -1.31, "H1": 0.16, "H2": 0.66, "H3": 0.14, "H4": 0.15, "H5": 0.15, "H6": 0.64, "H7": 0.16, "H8": 0.66, "H9": 0.15, "H10": 0.65}, "mean_basin_volumes_Å3": {"Cu": 10.4, "C": 9.2, "O": 15.7, "N": 9.3, "H": 3.8}}, "ground_state": {"method": "r²SCAN+rVV10", "program": "our DFT code", "energy_above_hull_meV_per_atom": 372, "magnetic_order": "ferromagnetic", "kind_of_order_is_decided_in_this_method": false}, "notes_on_the_results": {"notes": ["The basins leave out 4% of the cell, where the density is under 0.001 electrons per bohr³.", "The remaining notes are on the crystal's structure and ground state.", "Its volume ends 5% smaller than in the measured structure from which it began. The calculation leaves out thermal and zero-point expansion.", "The magnetic order is undecided, since the lowest states are too close to rank with confidence."]}, "run_times": {"this_property": ["Our DFT code, r²SCAN+rVV10 single point with Bader charges (76 atoms, 64 k-points, spin-polarised): 5.2 min on 16 vCPUs (Intel Xeon)."]}}